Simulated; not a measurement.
{"formula": "Hf3Cu4Ga2", "space_group": "P-62m", "property": "relaxed structure and formation energy", "method": {"name": "r²SCAN", "program": "dft", "known_error": "On alloys and other crystals with few anions or none in our tests, it missed measured formation enthalpies by 0.05 eV per atom and volumes by 1.5% on average. Its competing phases and elements may have used any of our builds. Put on one zero, their energies agreed within 0.13 meV per atom in nine of ten, but about one magnetic run in fifty ended in another state."}, "notes": ["A learned potential took the relaxation's first steps, and DFT finished it. No distortion of lower symmetry was looked for, except any that an order of spins or orbitals brings, so the crystal may be unstable against one.", "The values with spin–orbit coupling rest on a further run, with no atom moved. All the others leave it out.", "The hull is built from a list of measured and predicted phases of these elements, in the same method. Most of those were relaxed by a learned potential and then loosely by DFT, which in a few left the potential's cell as it was.", "In our tests the cohesive energies of 22 transition metals missed by 0.4 eV per atom on average, and a compound carries its elements' errors in proportion.", "The states at the Fermi level are averaged over about 0.1 eV.", "A label such as Cu1 counts that element's sites, in the structure's order.", "The formation energy is relative to hcp Hf, fcc Cu and α-Ga.", "Our list of phases has no other structure of this formula, so none was compared."], "values": {"formation_energy_eV_per_atom": -0.363, "energy_above_hull_meV_per_atom": 8, "cohesive_energy_eV_per_atom": 4.85, "band_gap_eV": 0.0, "states_at_fermi_level_per_eV_per_atom": 0.4, "unenhanced_sommerfeld_coefficient_mJ_per_K2_per_mol_of_atoms": 0.95, "density_g_per_cm3": 11.04, "volume_Å3_per_atom": 15.52, "magnetic_order": "none", "formation_energy_with_spin_orbit_eV_per_atom": -0.363, "band_gap_with_spin_orbit_eV": 0.0, "states_at_fermi_level_with_spin_orbit_per_eV_per_atom": 0.41, "dimensions_of_bonding": 3, "is_polar": false, "nearest_neighbours_Å": {"Cu–Cu": 2.48, "Cu–Ga": 2.5, "Hf–Cu": 2.6}, "neighbours": {"Hf": "7 Cu (1 at 2.60, 4 at 2.99 and 2 at 3.01 Å), 4 Ga at 2.76 Å and 4 Hf at 3.38 Å", "Cu1": "6 Cu at 2.48 Å and 3 Hf at 2.60 Å", "Cu2": "4 Cu (2 at 2.48 and 2 at 2.65 Å), 2 Ga at 2.50 Å and 6 Hf (4 at 2.99 and 2 at 3.01 Å)", "Ga": "3 Cu at 2.50 Å and 6 Hf at 2.76 Å"}, "shortest_distances_of_other_pairs_Å": {"Ga–Ga": 3.71}, "lowest_mixture_of_other_formulas": [{"formula": "HfCuGa", "space_group": "P6_3mc", "share_of_atoms": 0.667, "formation_energy_eV_per_atom": -0.467, "structure_is_from": "Alexandria"}, {"formula": "Hf7Cu10", "space_group": "Cmce", "share_of_atoms": 0.195, "formation_energy_eV_per_atom": -0.19, "structure_is_from": "the Materials Project"}, {"formula": "Hf2Cu7", "space_group": "C2/m", "share_of_atoms": 0.138, "formation_energy_eV_per_atom": -0.168, "structure_is_by_analogy": true}], "energy_above_that_mixture_meV_per_atom": 8}, "structure": {"cell": {"a": 6.422, "c": 3.911}, "sites": [["Hf", "3f", 0.4052, 0, 0], ["Cu", "1a", 0, 0, 0], ["Cu", "3g", 0.7613, 0, 0.5], ["Ga", "2d", "1/3", "2/3", 0.5]], "relaxed_in": "r²SCAN", "before_relaxation": {"source": "a guess, made by putting other elements into another crystal's structure, and relaxing or resizing it with learned potentials", "space_group": "P-62m", "cell": {"a": 6.317, "c": 4.018}, "sites": [["Hf", "3f", 0.4136, 0, 0], ["Cu", "1a", 0, 0, 0], ["Cu", "3g", 0.7636, 0, 0.5], ["Ga", "2d", "1/3", "2/3", 0.5]]}}, "notes_on_the_results": {"notes": ["The relaxed crystal is itself among the listed phases, one built by analogy with a form of Hf₃Cu₄Si₂.", "No lower state came from starting with parallel spins."]}, "run_times": {"relaxation_and_ground_state": ["The learned potential PET-MAD, first guess at the structure, which DFT may not use (9 atoms): 11 s on 4 vCPUs (AMD EPYC).", "r²SCAN single point, 5 runs (9 atoms): from 10 s (324 k-points, light settings) to 21 s (832 k-points) on 4 vCPUs (AMD EPYC), summing to 76 s.", "r²SCAN relaxation (9 atoms, 324 k-points, 8 steps): 28 s on 4 vCPUs (AMD EPYC).", "r²SCAN single point with band energies (9 atoms, 360 k-points, bands at 144 k-points): 30 s on 4 vCPUs (AMD EPYC).", "r²SCAN single point with density of states (9 atoms, 200 k-points, 1,600-point k-mesh for the density of states): 35 s on 4 vCPUs (AMD EPYC).", "r²SCAN+SOC single point with density of states (9 atoms, 200 k-points, 1,600-point k-mesh for the density of states): 41 s on 16 vCPUs (AMD EPYC).", "Together these used 23 vCPU-minutes."]}}